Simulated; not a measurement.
{"formula": "TmTe3", "space_group": "Cmcm", "property": "plasma frequency and Fermi velocity", "method": {"name": "r²SCAN+rVV10", "program": "Our DFT code and BoltzTraP2 26.3.1", "known_error": "In our tests on 28 metals, its plasma frequencies missed the measured ones by 13% in the median and were mostly too high, most of all in the magnets Fe and FeSn, at 1.7 and 2.6 times the measured."}, "notes": ["BoltzTraP2 interpolated the bands from 1116 irreducible k-points. The sums over the Fermi surface are at 300 K, without spin–orbit coupling. The plasma frequency is Drude's, unscreened. All electrons are taken to have one mean free path λ, which isn't calculated. Correlations that make electrons heavier are left out.", "The remaining notes are on the crystal's structure and ground state.", "Tm is calculated as trivalent, with its 4f electrons held in the core, so their moment and levels are left out. Its PAW file is pslibrary's, regenerated with an added f projector that was set by agreement with VASP.", "The ground state's values with spin–orbit coupling are our DFT code's without it, plus the changes that VASP finds in r²SCAN, since our DFT code can't add it with our PAW files that hold 4f electrons in the core."], "values": {"plasma_frequency_eV": 6.1, "rms_fermi_velocity_1e5_m_per_s": 14.9, "resistivity_times_mean_free_path_1e-16_ohm_m2": 20.3, "lowest_plasma_frequency_eV": 0.59, "highest_plasma_frequency_eV": 7.62, "resistivity_times_mean_free_path_along_best_axis_1e-16_ohm_m2": 13.1, "resistivity_times_mean_free_path_along_worst_axis_1e-16_ohm_m2": null}, "structure": {"cell": {"a": 4.236, "b": 25.43, "c": 4.345}, "sites": [["Tm", "4c", 0, 0.1707, 0.25], ["Te", "4c", 0, 0.2939, 0.25], ["Te", "4c", 0, 0.5735, 0.25], ["Te", "4c", 0, 0.9264, 0.25]], "relaxed_in": "r²SCAN+rVV10", "starting_structure": "a measured one from the Crystallography Open Database"}, "ground_state": {"method": "r²SCAN+rVV10", "program": "our DFT code", "energy_above_hull_meV_per_atom": 3, "magnetic_order_without_4f_moments": "none"}, "notes_on_the_results": {"notes": ["The plasma frequency is 7.62 eV along c, 7.29 along a and 0.59 along b, with a root mean square of 6.10. On their own k-mesh, these sums have 0.19 states per eV and atom at the Fermi level.", "The resistivity times λ is 13.1 × 10⁻¹⁶ Ω m² along c, 14.1 along a and 1700 along b, with a harmonic mean of 20.3. A product of over 999 isn't given as a value, since it is only rough, and the k-mesh's noise can make it far too low."]}, "run_times": {"this_property": ["Our DFT code, r²SCAN+rVV10 single point with band energies, 7 runs (8 atoms, 243 k-points): from 12 s (bands at 85 k-points) to 30 s (bands at 1,116 k-points) on 16 vCPUs (AMD EPYC), summing to 2.0 min.", "BoltzTraP2, band interpolation and Boltzmann transport, 4 runs (8 atoms): from 9 s (7 bands, 85 irreducible k-points) to 11 s (7 bands, 1,116 irreducible k-points) on 4 vCPUs (AMD EPYC), summing to 40 s.", "Together these used 35 vCPU-minutes."]}}